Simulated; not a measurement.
{"formula": "Sc7Pd2TeSe", "space_group": "Imm2", "property": "plasma frequency and Fermi velocity", "method": {"name": "r²SCAN", "program": "The DFT code and BoltzTraP2 26.3.1", "known_error": "In our tests on 28 metals, its plasma frequencies missed the measured ones by 13% in the median and were mostly too high, most of all in the magnets Fe and FeSn, at 1.7 and 2.6 times the measured."}, "notes": ["BoltzTraP2 interpolated the bands from 405 irreducible k-points. The sums over the Fermi surface are at 300 K, without spin–orbit coupling. The plasma frequency is Drude's, unscreened. All electrons are taken to have one mean free path λ, which isn't calculated. Correlations that make electrons heavier are left out."], "structure": {"cell": {"a": 3.725, "b": 14.339, "c": 8.903}, "sites": [["Sc", "2a", 0, 0, 0], ["Sc", "4d", 0, 0.1227, 0.3944], ["Sc", "4d", 0, 0.3214, 0.6139], ["Sc", "4d", 0, 0.3542, 0.254], ["Pd", "4d", 0, 0.2407, 0.9259], ["Te", "2a", 0, 0, 0.654], ["Se", "2b", 0, 0.5, 0.7478]], "relaxed_in": "r²SCAN", "starting_structure": "a calculated one, made by putting other elements into a structure from the Materials Project or the Crystallography Open Database and relaxing it with the learned potential PET-OMat"}, "values": {"plasma_frequency_eV": 2.04, "rms_fermi_velocity_1e5_m_per_s": 2.0, "resistivity_times_mean_free_path_1e-16_ohm_m2": 25.4, "lowest_plasma_frequency_eV": 0.84, "highest_plasma_frequency_eV": 3.23, "resistivity_times_mean_free_path_along_best_axis_1e-16_ohm_m2": 10.6, "resistivity_times_mean_free_path_along_worst_axis_1e-16_ohm_m2": 125}, "ground_state": {"method": "r²SCAN", "program": "dft", "energy_above_hull_meV_per_atom": 25, "magnetic_order": "none"}, "notes_on_the_results": {"notes": ["The plasma frequency is 3.23 eV along a, 1.17 along c and 0.84 along b, with a root mean square of 2.04. On their own k-mesh, these sums have 0.86 states per eV and atom at the Fermi level.", "The resistivity times λ is 10.6 × 10⁻¹⁶ Ω m² along a, 64.4 along c and 125 along b, with a harmonic mean of 25.4."]}, "run_times": {"this_property": ["r²SCAN single point with band energies, 5 runs (11 atoms, 216 k-points): from 16 s (bands at 66 k-points) to 58 s (bands at 320 k-points) on 16 vCPUs (AMD EPYC), summing to 3.1 min.", "BoltzTraP2, band interpolation and Boltzmann transport, 3 runs (11 atoms, 9 bands): from 3 s (66 irreducible k-points) to 4 s (405 irreducible k-points) on 4 vCPUs (Intel Xeon), summing to 10 s.", "Together these used 50 vCPU-minutes."]}}